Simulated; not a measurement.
{"formula": "Sr2ZnUO6", "space_group": "P2_1/c", "property": "refractive index and optical absorption", "method": {"name": "r²SCAN by independent particles, moved to HSE06's gap, without excitons, local fields, phonons or spin–orbit coupling", "program": "dft", "known_error": "In our tests on 54 crystals with direct gaps over 1.2 eV, it missed the refractive index measured below the gap by 3% on average, while Abbe numbers were about a quarter too high, and absorption near the edge was often only half the measured."}, "notes": ["With an empty 5f shell, the real absorption can begin far under HSE06's gap. UO₃'s begins about 1 eV under it (Wei et al., Chem. Sci. 16, 6744, 2025), and uranyl salts absorb from 2.5 eV (Skrodzki et al., Sci. Rep. 8, 11629, 2018), though our HSE06 gives UO₂F₂ a gap of 5.0 eV. If p, d or f levels of uranium form a band edge, spin–orbit coupling mixes them, which can brighten a weak or forbidden transition, though not one that parity forbids. r²SCAN misplaces the f levels of uranium, so the transitions from or to them are unreliable.", "The onsets share the error of HSE06's gap. In our three tests on gaps that end in an empty f level, HSE06 without spin–orbit coupling lay 0 to 1.1 eV above the measured optical gap.", "Coordinates of k are in the reciprocal axes of the conventional cell.", "The remaining notes are on the crystal's structure and ground state.", "Where empty 5f levels set the gap, that in r²SCAN can be far narrower than a hybrid functional's, and we haven't tested it against measurement.", "With spin–orbit coupling a gap in r²SCAN is usually too narrow, so it needn't be nearer the real one than the gap without."], "caution": "Some of these results are doubtful; see the notes after them.", "values": {"refractive_index_at_long_wavelengths": 2.01, "electronic_permittivity": 4.03, "refractive_index_at_589_nm": 2.05, "refractive_index_at_589_nm_by_polarisation": {"at 12° from c": 2.05, "along b": 2.05, "at 23° from a": 2.06}, "birefringence_at_long_wavelengths": 0.013, "birefringence_at_589_nm": 0.014, "abbe_number": 32, "onset_of_direct_absorption_at_1_per_μm_eV": 4.6, "onset_above_band_gap_eV": 0.94, "onset_of_direct_absorption_at_10_per_μm_eV": 4.91, "direct_absorption_at_589_nm_per_μm": 0, "efficiency_of_an_ideal_solar_cell_0.5_μm_thick_by_direct_absorption_percent": 0.1}, "structure": {"cell": {"a": 5.797, "b": 5.835, "c": 10.01, "beta": 125.14}, "sites": [["Sr", "4e", 0.2407, 0.0356, 0.7484], ["Zn", "2a", 0, 0, 0], ["U", "2d", 0.5, 0, 0.5], ["O", "4e", 0.1769, 0.2097, 0.4618], ["O", "4e", 0.2496, 0.7161, 0.459], ["O", "4e", 0.3279, 0.0189, 0.252]], "relaxed_in": "r²SCAN", "starting_structure": "a calculated one from the Materials Project"}, "ground_state": {"method": "r²SCAN", "program": "dft", "energy_above_hull_meV_per_atom": 35, "magnetic_order": "none"}, "notes_on_the_results": {"notes": ["Every transition is moved up by 1.67 eV, which makes the least direct gap 3.66 eV, as in HSE06. That is also its band gap.", "The transition across r²SCAN's least direct gap, at the zone-boundary point k = (0.5, 0, 0), is forbidden or nearly so: its Kane energy 2|p|²/m is under 0.01 eV. No transition at that point up to 3.0 eV higher has a mean Kane energy of 1 eV.", "Direct absorption that is under 1 per μm, but can still matter in a thick piece, begins at the least direct gap of 3.66 eV.", "The polarisations' onsets lie close together: their spread, from where one reaches 1 per μm to where all do, is 0.06 eV.", "Up to 11 eV, the mean ε₂, smoothed, has peaks of 3.5 at 5.7 eV, 5.5 at 7.7 eV and 5.6 at 10.6 eV.", "Spin–orbit coupling, which is left out, narrows the least direct gap by 0.28 eV, and may move the onsets by as much."]}, "run_times": {"this_property": ["HSE06 single point with band energies (20 atoms, 36 k-points, bands at 8 k-points): 3.9 min on 16 vCPUs (AMD EPYC).", "r²SCAN single point with independent-particle optics, 2 runs (20 atoms, 75 k-points): 35 s (1 k-point for the optics, 73 empty bands) and 11 min (104 empty bands) on 4 vCPUs (AMD EPYC).", "Together these used 1.8 vCPU-hours."]}}